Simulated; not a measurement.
{"formula": "Cu2Ti3Sb(PO4)6", "space_group": "R3", "property": "Mössbauer parameters", "of": {"nucleus": "121Sb"}, "method": {"name": "r²SCAN", "program": "dft", "known_error": "In our tests its isomer shifts missed 16 measured ones by 0.5 mm/s on average, and its quadrupole couplings missed 83 measured ones of various elements, three of them Sb's, by 10% in the median."}, "notes": ["The parameters are for atoms at rest. Velocities are for the γ ray of 37.13 keV. They are calculated without the U, on the structure and in the magnetic order that r²SCAN+U gave. The coupling is eQVzz, for the ground level's tabulated quadrupole moment Q of −543 mb (Stone, IAEA, INDC(NDS)-0833, 2021).", "The hyperfine field rests on the calculated magnetic order, leaves out its orbital and dipolar parts, and isn't given as a value. At Sb in Pd₂MnSb it was 15% too large (Phys. Rev. C 13, OSTI 7362589).", "The isomer shift is against InSb, from the density at the nucleus by a straight line that is fitted to the measured shifts of 16 sites. In our tests that line put InSb itself at +0.47 mm/s, and not at zero. How well it ranks similar crystals hasn't been tested.", "Spin–orbit coupling is left out, which can move the gradients at and beside Sb. In our tests it moved some heavy elements' by next to nothing, and Bi's in Bi₂Se₃ by over half.", "The gradients are those of the magnetic state, whose order, uneven filling of the orbitals or slight distortion can give a site a gradient or an asymmetry that the structure's symmetry forbids.", "The remaining notes are on the crystal's structure and ground state.", "r²SCAN+U can choose the wrong magnetic order, or give one to a crystal that really has none.", "A U can give moments to a compound with one d electron that really has none, as it does the metal SrVO₃, and VO₂, whose ions really pair."], "caution": "The crystal's structure or ground state is in some doubt; see the notes after the results.", "values": {"sites": {"Sb": {"isomer_shift_mm_per_s": 9.42, "quadrupole_coupling_mm_per_s": -0.14, "Vzz_1e21_V_per_m2": 0.31, "asymmetry": 0, "Vzz_axis": "along c", "contact_hyperfine_field_T": null}}}, "structure": {"cell": {"a": 8.604, "c": 21.22}, "sites": [["Cu", "3a", 0, 0, 0.0007], ["Cu", "3a", 0, 0, 0.4932], ["Ti", "3a", 0, 0, 0.1354], ["Ti", "3a", 0, 0, 0.3496], ["Ti", "3a", 0, 0, 0.6357], ["Sb", "3a", 0, 0, 0.8518], ["P", "9b", 0.0002, 0.7088, 0.2425], ["P", "9b", 0.0463, 0.3736, 0.4094], ["O", "9b", -0.0068, 0.8082, 0.3012], ["O", "9b", 0.0102, 0.805, 0.1823], ["O", "9b", -0.0109, 0.1773, 0.6858], ["O", "9b", 0.0199, 0.1841, 0.4102], ["O", "9b", 0.0332, 0.8445, 0.9126], ["O", "9b", 0.1533, 0.461, 0.4713], ["O", "9b", 0.1673, 0.4654, 0.7415], ["O", "9b", 0.1574, 0.6723, 0.2446]], "relaxed_in": "r²SCAN+U (U = 3 eV on Cu and 1.4 eV on Ti)", "starting_structure": "a calculated one from the Materials Project"}, "ground_state": {"method": "r²SCAN+U", "program": "dft", "energy_above_hull_meV_per_atom": 43, "magnetic_order": "ferromagnetic", "kind_of_order_is_decided_in_this_method": false}, "notes_on_the_results": {"notes": ["At Sb the calculation gives a contact hyperfine field of +6.1 T, counted as positive along the crystal's net spin moment.", "By Löwdin's projections, Sb's valence shell holds 0.93 s and 1.67 p electrons, of which the p orbital along the axis of Vzz holds 0.56 electrons, and the two across it 0.56 each on average. These counts move charge from anions to cations, so they compare only between sites with like neighbours, and to about 0.03 electron. In our tests an imbalance of under 0.2 electron followed the gradient poorly. In a few test crystals an s electron was worth about −19 mm/s of shift, and a p electron +1.", "The remaining notes are on the crystal's structure and ground state.", "The magnetic order is undecided, since the lowest states are too close to rank with confidence. The spins lie 8.6 Å or more apart and hardly couple, so they would be paramagnetic at all but the lowest temperatures.", "The electrons with a U may settle in several states, and this is the lowest that a search found in this cell."]}, "run_times": {"this_property": ["r²SCAN single point, 3 runs (36 atoms, spin-polarised): from 38 s (3×3×3 k-mesh) to 1.8 min (98 k-points) on 16 vCPUs (AMD EPYC), summing to 3.8 min.", "r²SCAN single point with electric field gradients (36 atoms, 98 k-points, spin-polarised): 82 s on 16 vCPUs (AMD EPYC).", "Together these used 83 vCPU-minutes."]}}